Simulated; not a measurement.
{"formula": "InAs", "space_group": "F-43m", "property": "the optical frequencies, with the atoms that move in each", "method": {"name": "lattice dynamics at Γ, starting from the crystal as relaxed in rev-vdW-DF2", "program": "VASP 6.6.1", "run_in": "rev-vdW-DF2", "as_run": ["VASP calculated the vibrations at Γ from displacements in rev-vdW-DF2, for the relaxed crystal."], "in_general": "The harmonic frequencies at the zone centre of the primitive cell are calculated in the ground state's own method and magnetic order, for a metal or an insulator. They leave out the longitudinal shift, anharmonicity and the rest of the zone, so they can't show that a crystal is stable. Against 15 or more crystals' measurements, r²SCAN's and HSE06's highest frequency was typically 2 or 3% off, more if soft. Our DFT code gives the force constants, or VASP the forces on displaced atoms, from which our own scripts take them. The scripts impose the crystal's symmetry and the acoustic sum rule, and find the modes."}, "notes": ["VASP calculated the vibrations at Γ from displacements in rev-vdW-DF2, for the relaxed crystal."], "values": {"lowest_optical_vibration_at_Γ_in_cm⁻¹": 203, "highest_vibration_at_Γ_without_the_longitudinal_shift_in_cm⁻¹": 203}, "structure": {"cell": {"a": 6.144}, "sites": [["In", "4a", 0, 0, 0], ["As", "4c", 0.25, 0.25, 0.25]], "relaxed_in": "rev-vdW-DF2", "starting_structure": "a measured one from the Crystallography Open Database"}, "notes_on_the_results": {"notes": ["Optical vibrations at Γ in cm⁻¹: 203 (×3). Its kinetic energy is 61% As and 39% In.", "Each element's frequency in cm⁻¹, if one of its atoms moved in every primitive cell, all in step, with the other atoms held, as a root mean square over sites and directions: In 128 and As 158. The root mean square of all the frequencies at Γ, with the three acoustic ones as zero, is 144 cm⁻¹."]}, "run_times": {"this_calculation": ["VASP, rev-vdW-DF2 forces in one displaced cell for Γ phonons, 2 runs (2 atoms, 15×15×15 k-mesh): 2.1 to 2.4 min each on 16 vCPUs (AMD EPYC)."]}}